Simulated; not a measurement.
{"defect": "one of the stack's own Sn–Al bonds", "passivant": "F", "place": "0.7 Å into the SnO from interface 1, SnO(001) under amorphous Al₂O₃", "stack": "amorphous Al₂O₃ on SnO(001)", "series": ["the passivants of one bond (at Sn42–Al124, one of the stack's own Sn–Al bonds) in a stack of amorphous Al₂O₃ on SnO(001), by the passivant"], "model": "The clean cell has 221 atoms and is 10.7 × 10.7 Å in the plane. It repeats 15 Å of SnO and 13 Å of amorphous Al₂O₃, with no vacuum. The periodic stack has 15 Å of SnO(001), at its own lattice, and 13 Å of amorphous Al₂O₃, with two abrupt interfaces and no hydrogen. The glass was melted and quenched between the crystal's faces, with springs to keep the crystal whole, on the learned potential NEP89, and then annealed on the learned potential PET-MAD, while a restraint kept the layers from polarising along the normal. This one was chosen from 8 that r²SCAN+rVV10 relaxed, by their energies, gaps, built-in fields and odd coordinations. r²SCAN+rVV10 aged it by keeping whichever of 350 local disturbances lowered it, and relaxed its atoms and its period. Every Sn keeps its four O neighbours, and the outer ones' lone pairs face the glass. Three of those bond to Al, at 2.65 to 2.96 Å, and no other bond crosses. The disorder of so small a cell leaves a built-in field of about 0.2 V/nm in the SnO, in r²SCAN+rVV10. It is one model of many possible local structures.", "method": "Plane-wave PAW DFT in our DFT code, with waves that fade out about a cutoff of 510 eV and end at 561, the one k-point (¼, ¼, ¼) and 0.01 eV of Gaussian smearing. The meta-GGA r²SCAN and the screened hybrid HSE06 each relaxed all the atoms, at a fixed lattice. In this stack r²SCAN has rVV10 and HSE06 has D3(BJ), and the others have no dispersion. The learned potential PET-MAD, which knows no charge, relaxed 36 starts of the bare defect and 44 with the passivant, and proposed their forms. Rough neutral single points, and then the relaxed states' orbitals, suggested which charges could be stable with the Fermi level between about -1.6 and 2.4 eV on HSE06's scale below. No charge past ±4 was tried, nor past ±2 in a cell that differs from the clean one only by an O atom or an added H. r²SCAN relaxed the likeliest forms, and any that were built by rule, with the charge 0 when bare and +1, 0 or −1 with the passivant. In each charge that the bare defect or the passivated one held, it also relaxed any new form among the lowest two that another learned potential found from those forms and 32 or more distortions. For the bare and the passivated defect that search had two rounds, whose starts and forms are counted together, repeats included. The second had more and other distortions, and handed up to twice as many forms to r²SCAN. HSE06 relaxed the lowest of them, and further starts. Each charge's lowest state was then solved again with a free spin and a search for lower electronic states. A charge counts only if it stays at the defect, and its periodic images are removed by this study's own solution of Komsa and Pasquarello's model for layered dielectrics. The single points are only of the charges that HSE06 holds. So small a cell can't show a shallow level. A layer's band edges are calculated apart, in the same functional on a k-mesh, and lined up by the potential at its inner atoms. They are the bulk material's, and lack a thin layer's confinement, though a monolayer's are those of the lone sheet. A crystal's have r²SCAN's shift from spin–orbit coupling, which nothing else has, and a glass's lie in the tails of its bands. No energy has vibrations or temperature.", "known_errors": "Against 10 measured activation energies of H₂'s reaction with dangling bonds and of the H's loss, with zero-point terms, HSE06 was 0.35 eV off on average (16% of their size). That missed our marks, but beat predicting no change between like cases. The others' mean misses were: HISS 0.36 eV (17%), r²SCAN 0.39 eV (18%). At the Si and Ge of a channel, its barriers counted from H₂ in the gas were on average 0.33 eV too low (21%), and its energies to free an H atom 0.48 eV too high (18%). Some of the measured barriers count from H₂ dissolved in the oxide, which could move that first error by 0.1 eV (6%) either way. Those are all in Si, SiGe, SiC or SiO₂, and no other material's, passivant's or step's energy was checked. r²SCAN's anharmonic X–H stretches were on average 2.6% from 12 measured ones, some of them on free surfaces. That failed our check, as it did no better between like cases than predicting no change. Against 10 measured levels of dangling bonds at Si and SiC under SiO₂, HSE06 was 0.58 eV off on average (28% of the gap). That failed our check, as it did no better between like cases than predicting no change. On Si its +1/0 levels were on average 0.31 eV too low (28%), and its 0/−1 levels 0.13 eV too high (12%). On SiC those of a C adatom over a second-layer C, which may not be the measured centre, were 2.01 eV too high (62%). Against 46 measured levels of main-group defects in bulk crystals, placed in the middle of such stacks' channels, HSE06 gave a value for 43, and was 0.13 eV off on average (7% of the gap). That missed our marks, but beat predicting no change between like cases. Against 24 measured levels of transition metals placed likewise, HSE06 was 0.18 eV off on average (13% of the gap). That passed our check. Against 9 measured levels in insulators, which are less surely assigned, HSE06 gave a value for 7, and was 0.54 eV off on average (8% of the insulator's calculated gap), mostly too low. That missed our marks, but beat predicting no change between like cases. Against 36 measured valence offsets at insulators, HSE06 was 0.73 eV off on average (36% of their size), mostly too low. That missed our marks, but beat predicting no change between like cases. HSE06's isotropic hyperfine couplings were a median of 22% from 9 measured ones. That missed our marks, but beat predicting no change between like cases. A 4×4 k-mesh moved r²SCAN's formation energies of seven defects by up to 0.03 eV (about 1%) in a stack on Si that is 12 Å wide, and a Si vacancy's by 0.18 eV (about 5%) in one of 11 Å. The search for forms had one round unless the method says two, and it can miss a lower one, above all in a glass. After one round, a harder search put some charge over 0.1 eV lower in r²SCAN in 18 of 70 random defects, by 0.55 eV on average (19% of those formation energies) and up to 1.3. After two, a third round did so in 8 of 50 others, by 0.47 eV on average (23% of those formation energies) and up to 1.0. A state with fewer than two unpaired electrons had our DFT code's light search for lower electronic states, and its standard one lowered none of 180 such states. In 139 defects, VASP's r²SCAN levels on the same structures differed by 0.02 eV on average (0.8% of the first layer's HSE06 gap). In 73 cases drawn at random, a wider search from another seed found a passivated form over 0.1 eV lower in r²SCAN for 21, by up to 3.44 eV (74% of its binding energy). In 69 cases, VASP's r²SCAN binding energy on the same structures differed by 0.03 eV on average (0.5%).", "notes": ["In HSE06's charge −1 the passivant has left the defect's own atoms, and bonds to Al114.", "The lone interstitial: In HSE06's charge +1 it brings the new bond Sn11–F222. In HSE06's charge −1 it brings the new bonds Sn11–F222 and Sn21–F222.", "Bare: No other charge was run, as no form had an orbital at the defect that could take one in that range. This cell can't show a shallow level.", "With the passivant: At a level outside the gap of SnO, one of the two charges would in time give its carrier to those bands. It stays at the defect here, since this thin cell's gap is wider or its own atoms hold it."], "conventions": "Edges, levels and orbitals count from each functional's own valence edge of SnO, where that layer comes nearest to the bare defect, though a lone interstitial inside that layer counts from the edge at its own place. A built-in field makes that edge vary with depth, which moves any energy that changes the charge. A binding energy is what it takes to remove the passivant, and a reaction energy is negative where passivation gives energy off. An energy at an edge or at mid-gap has the Fermi level there in SnO, and each defect in its lowest held charge. Atoms keep their numbers in the clean stack, added ones follow those, and z runs across the layers. Each near atom is at its periodic image nearest the defect, so a bond may cross the cell's edge. An IAO charge is an atom's charge in our DFT code's intrinsic atomic orbitals.", "band_edges_eV": {"HSE06": {"SnO": {"valence": 0.0, "conduction": 0.24}, "amorphous Al₂O₃": {"valence": -3.01, "conduction": 2.43}}, "HISS": {"SnO": {"valence": 0.0, "conduction": 0.4}, "amorphous Al₂O₃": {"valence": -3.61, "conduction": 2.9}}, "TASK": {"SnO": {"valence": 0.0, "conduction": 0.43}, "amorphous Al₂O₃": {"valence": -2.6, "conduction": 3.52}}, "r²SCAN": {"SnO": {"valence": 0.0, "conduction": -0.01}, "amorphous Al₂O₃": {"valence": -2.35, "conduction": 1.95}}, "G₀W₀ from HSE06, in the bulk crystal, on HSE06's scale, with no like correction to the defect's levels": {"known_error": "G₀W₀'s edges aren't shown to be better than the hybrids'. It has no vertex terms or vibrations, its gap of Si is 1.41 eV, or 26% over the 1.12 measured at room temperature, and a start from r²SCAN made seven crystals' gaps 6 to 15% narrower.", "SnO": {"valence": -0.73, "conduction": 0.07}}}, "binding_energy_eV": {"against a free F atom": {"at the valence edge": {"HSE06": 4.22, "HISS": 4.08, "r²SCAN": 4.69}, "at mid-gap": {"HSE06": 4.34, "HISS": 4.28, "r²SCAN": 4.69}, "at the conduction edge": {"HSE06": 4.46, "HISS": 4.48, "r²SCAN": 4.69}}, "against interstitial F, as found at one place 5.5 Å into the SnO": {"at the valence edge, where HSE06 gives that the charge +1": {"HSE06": 0.88, "r²SCAN": 1.13}, "at mid-gap, where HSE06 gives that the charge +1": {"HSE06": 1.12, "r²SCAN": 1.13}, "at the conduction edge, where HSE06 gives that the charge −1": {"HSE06": 1.23, "r²SCAN": 1.13}}}, "reaction_energy_at_mid-gap_eV": {"exchanging atoms with F₂ molecules": {"HSE06": -3.56, "HISS": -3.63, "r²SCAN": -3.82}, "from HF, giving off 1/2 H₂": {"HSE06": -0.66, "HISS": -0.59, "r²SCAN": -1.01}}, "effect on the gap of SnO": {"bare, it is neutral across the gap; with the passivant, it has the charge −1 across the gap, as a fixed charge or an ionised acceptor": ["HSE06", "HISS", "TASK"]}, "lowest_held_charges_as_the_Fermi_level_rises_through_that_gap": {"bare": {"HSE06": ["0"], "HISS": ["0"], "TASK": ["0"], "r²SCAN": ["0"]}, "passivated": {"HSE06": ["−1"], "HISS": ["−1"], "TASK": ["−1"], "r²SCAN": ["−1"]}}, "charge_transition_levels_eV": {"bare": "No deep level was found.", "passivated": {"+1/−1": {"HSE06": -0.12, "HISS": -0.05, "TASK": -0.44, "r²SCAN": -0.41}}}, "agreement_of_the_functionals": {"spread_of_the_binding_energy_at_mid-gap": "0.41 eV, or 9% of HSE06's binding energy", "all_give_the_reaction_with_the_elements_one_sign": true}, "bare_at_mid-gap_in_HSE06": [{"charge": "0", "net_spin_moment_mu_B": 0, "atoms": [{"atom": "Sn42", "bonds_angstrom": {"O94": 2.07, "O82": 2.076, "O71": 2.112, "O81": 2.153, "Al124": 2.662}, "iao_charge": 1.15, "iao_charge_in_the_clean_stack": 1.15}, {"atom": "Al124", "bonds_angstrom": {"O166": 1.848, "O199": 1.86, "O215": 1.898, "O217": 1.977, "Sn42": 2.662}, "iao_charge": 1.04, "iao_charge_in_the_clean_stack": 1.04}], "distances_across_the_defect_angstrom": {"Sn42–Al124": 2.66}, "largest_move_of_a_host_atom_angstrom": {"within 5 Å": 0.01, "beyond": 0.01}, "included_correction_for_periodic_images_eV": 0.0}], "passivated_in_HSE06": [{"charge": "+1", "net_spin_moment_mu_B": 0, "atoms": [{"atom": "F222", "bonds_angstrom": {"Al124": 1.747, "Sn42": 2.044}, "bond_angles_degrees": [147.9], "iao_charge": -0.5}, {"atom": "Sn42", "bonds_angstrom": {"O94": 1.971, "O82": 1.973, "O81": 1.979, "O71": 1.982, "F222": 2.044}, "iao_charge": 1.71, "iao_charge_in_the_clean_stack": 1.15}, {"atom": "Al124", "bonds_angstrom": {"F222": 1.747, "O166": 1.831, "O199": 1.85, "O215": 1.874, "O217": 1.954}, "iao_charge": 1.37, "iao_charge_in_the_clean_stack": 1.04}, {"atom": "Sn33", "bonds_angstrom": {"O96": 2.124, "O94": 2.133, "O70": 2.159}, "bond_angles_degrees": [75.4, 78.3, 104.8], "iao_charge": 0.82, "iao_charge_in_the_clean_stack": 0.83}, {"atom": "O81", "bonds_angstrom": {"Sn42": 1.979, "Sn40": 2.127, "Sn47": 2.247}, "bond_angles_degrees": [107.5, 108.1, 140.5], "iao_charge": -0.87, "iao_charge_in_the_clean_stack": -0.85}, {"atom": "Sn35", "bonds_angstrom": {"O92": 2.112, "O82": 2.14, "O88": 2.151}, "bond_angles_degrees": [75.8, 79.4, 104.0], "iao_charge": 0.83, "iao_charge_in_the_clean_stack": 0.83}, {"atom": "O71", "bonds_angstrom": {"Sn42": 1.982, "Sn36": 2.133, "Sn45": 2.227}, "bond_angles_degrees": [107.5, 108.9, 137.5], "iao_charge": -0.87, "iao_charge_in_the_clean_stack": -0.85}, {"atom": "Sn36", "bonds_angstrom": {"O84": 2.133, "O71": 2.133, "O67": 2.149}, "bond_angles_degrees": [74.8, 79.1, 102.7], "iao_charge": 0.83, "iao_charge_in_the_clean_stack": 0.83}], "distances_across_the_defect_angstrom": {"Sn42–Al124": 3.64}, "new_bonds_angstrom": {"Sn42–F222": 2.04, "Al124–F222": 1.75}, "broken_bonds_angstrom": {"Sn33–O81": 2.85, "Sn35–O71": 2.78, "Sn36–O94": 2.73, "Sn40–O82": 2.77, "Sn42–Al124": 3.64}, "largest_move_of_a_host_atom_angstrom": {"within 5 Å": 0.89, "beyond": 0.19}, "included_correction_for_periodic_images_eV": -0.13}, {"charge": "−1", "net_spin_moment_mu_B": 0, "atoms": [{"atom": "F222", "bonds_angstrom": {"Al114": 1.772}, "iao_charge": -0.61}, {"atom": "Sn42", "bonds_angstrom": {"O82": 2.076, "O94": 2.086, "O71": 2.115, "O81": 2.188, "Al124": 2.641}, "iao_charge": 1.16, "iao_charge_in_the_clean_stack": 1.15}, {"atom": "Al124", "bonds_angstrom": {"O215": 1.812, "O166": 1.859, "O199": 1.9, "O217": 1.947, "Sn42": 2.641}, "iao_charge": 1.04, "iao_charge_in_the_clean_stack": 1.04}], "distances_across_the_defect_angstrom": {"Sn42–Al124": 2.64}, "new_bonds_angstrom": {"Al114–F222": 1.77}, "largest_move_of_a_host_atom_angstrom": {"within 5 Å": 0.48, "beyond": 0.1}, "included_correction_for_periodic_images_eV": 0.02, "near_atoms_angstrom": {"Sn42": [-0.07, 0.23, -0.91], "Al124": [0.43, -0.51, 1.57], "O81": [1.37, -1.09, -1.9], "O94": [-1.31, -1.08, -1.96], "O82": [1.14, 1.59, -1.92], "O71": [-1.51, 1.56, -1.71], "O217": [0.48, -2.43, 1.3], "O215": [0.84, 1.0, 2.49], "O166": [-1.11, -0.93, 2.53], "F222": [-0.2, 2.73, 1.1], "O199": [2.31, -0.79, 1.68], "Al114": [-0.24, 2.41, 2.84], "Al136": [2.62, 0.66, 2.61], "Al143": [-0.5, -2.57, 2.78], "Al134": [2.09, -2.47, 2.21], "Sn33": [-0.03, -2.47, -3.06], "Sn40": [2.66, 0.27, -3.01], "Sn36": [-2.81, 0.28, -3.0], "Sn35": [-0.24, 2.98, -2.97], "Al138": [-1.63, -0.02, 3.95], "O219": [1.0, -2.23, 3.71]}}], "higher_forms_with_the_passivant": {"charge +1": {"HSE06": [{"eV_higher": 0.14, "net_spin_moment_mu_B": 0, "new_bonds_angstrom": {"Sn42–F222": 2.01, "Al124–F222": 1.77, "Al136–O160": 1.9}, "broken_bonds_angstrom": {"Sn33–O81": 2.78, "Sn35–O71": 2.79, "Sn36–O94": 2.7, "Sn40–O82": 2.78, "Sn42–Al124": 3.7, "Al119–O160": 2.74, "Al136–O215": 2.79}}], "r²SCAN": [{"eV_higher": 0.12, "net_spin_moment_mu_B": 0, "new_bonds_angstrom": {"Sn42–F222": 2.01, "Al124–F222": 1.76, "Al136–O160": 1.91}, "broken_bonds_angstrom": {"Sn33–O81": 2.8, "Sn35–O71": 2.71, "Sn36–O94": 2.65, "Sn40–O82": 2.73, "Sn42–Al124": 3.64, "Al119–O160": 2.75, "Al136–O215": 2.74}}]}, "charge −1": {"HSE06": [{"eV_higher": 0.17, "net_spin_moment_mu_B": 0, "new_bonds_angstrom": {"Al124–F222": 1.77}, "broken_bonds_angstrom": {"Al124–O217": 3.06}}], "r²SCAN": [{"eV_higher": 0.19, "net_spin_moment_mu_B": 0, "new_bonds_angstrom": {"Al124–F222": 1.78}, "broken_bonds_angstrom": {"Al124–O217": 3.08}}, {"eV_higher": 0.28, "net_spin_moment_mu_B": 0, "new_bonds_angstrom": {"Al124–F222": 1.77}}, {"eV_higher": 0.49, "net_spin_moment_mu_B": 0, "new_bonds_angstrom": {"Sn45–F222": 2.12}, "broken_bonds_angstrom": {"Sn45–O83": 2.8, "Sn45–O88": 2.7}}]}}, "charges_tried_and_not_held_with_the_passivant": {"HSE06": {"0": "an electron lay in the stack's own empty states, wholly or in part"}, "r²SCAN": {"0": "a hole lay in the stack's own filled states, wholly or in part"}}, "run_times": ["r²SCAN relaxation in our DFT code, 5 runs (221 atoms): 51 to 201 s each on 16 vCPUs (AMD EPYC).", "search of the defect's forms with the learned potential PET-MAD, 6 runs (221 to 222 atoms): 156 to 531 s each on 16 vCPUs (AMD EPYC, Intel Xeon).", "r²SCAN single point with a search for lower states in our DFT code, 2 runs (221 atoms): 106 to 130 s each on 16 vCPUs (AMD EPYC).", "r²SCAN rough single points on the proposed forms in our DFT code, 11 runs (221 to 222 atoms): 48 to 295 s each on 16 vCPUs (AMD EPYC, AMD EPYC 9755, Intel Xeon).", "relaxations with a learned potential, and not DFT, 12 runs (221 to 222 atoms): 4 to 17 s each on one shared H100.", "HSE06 relaxation in our DFT code, 2 runs (221 atoms): 338 to 377 s each on 16 vCPUs (AMD EPYC).", "HSE06 single point with a search for lower states in our DFT code (221 atoms): 36 s on one H200.", "HSE06 single point with a search for lower states in our DFT code (221 atoms): 705 s on 32 vCPUs (AMD EPYC).", "HISS single point with a search for lower states in our DFT code, 3 runs (221 to 222 atoms): 51 to 55 s each on one H100.", "HISS single point with a search for lower states in our DFT code (221 atoms): 60 s on one H200.", "TASK single point with a search for lower states in our DFT code, 2 runs (221 atoms): 124 to 172 s each on 16 vCPUs (AMD EPYC).", "r²SCAN relaxation in our DFT code, 33 runs (221 to 222 atoms): 12 to 27 s each on one H100.", "r²SCAN single point with a search for lower states in our DFT code, 6 runs (222 atoms): 12 to 18 s each on one H100.", "HSE06 relaxation in our DFT code, 8 runs (222 atoms): 17 to 39 s each on one H100.", "HSE06 single point with a search for lower states in our DFT code, 5 runs (222 atoms): 35 to 85 s each on one H100.", "TASK single point with a search for lower states in our DFT code, 2 runs (222 atoms): 12 s each on one H100."]}